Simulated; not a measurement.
{"formula": "ZnInAlTeSe3", "space_group": "P1", "property": "infrared spectrum", "method": {"name": "r²SCAN+rVV10, from the harmonic vibrations at Γ and the Born charges, with the response to a field in r²SCAN", "program": "dft", "known_error": "In our tests of r²SCAN on 200 measured infrared and Raman lines of 41 crystals, half of the frequencies were within 1.6% and nine in ten within 7%, soft ones worst, but no intensity was compared with a measurement."}, "notes": ["By symmetry, the optical modes are 18A, seen in both Raman and infrared spectra.", "Only a few kinds of bond are examined in naming a mode's motion, so it may also stretch others.", "The lines are at their harmonic, transverse frequencies. Stability away from Γ wasn't calculated. Intensities are areas, averaged over directions and for a mole of the formula as it's written. A relative one has the largest as 100. Only the main shares of the kinetic energy are given.", "The values leave out spin–orbit coupling.", "The remaining notes are on the crystal's structure and ground state.", "The gap in r²SCAN+rVV10 is typically 20 to 30% too narrow, by our tests."], "caution": "Some of these results are doubtful; see the notes after them.", "structure": {"cell": {"a": 5.679, "b": 5.689, "c": 7, "alpha": 112.79, "beta": 113.14, "gamma": 90.7}, "sites": [["Zn", "1a", 0, 0, 0], ["In", "1a", 0.2275, 0.7398, 0.4872], ["Al", "1a", 0.4854, 0.516, 0.0021], ["Te", "1a", 0.6385, 0.1592, 0.73], ["Se", "1a", 0.1011, 0.6071, 0.7556], ["Se", "1a", 0.3877, 0.3604, 0.2429], ["Se", "1a", 0.8361, 0.891, 0.2421]], "relaxed_in": "r²SCAN+rVV10", "starting_structure": "a calculated one from the Open Quantum Materials Database"}, "values": {"infrared_active_lines": 18, "strongest_line_cm-1": 336, "its_intensity_km_per_mol": 329, "total_intensity_km_per_mol": 1618, "highest_polar_longitudinal_frequency_cm-1": 373, "lines": [{"frequency_cm-1": 68, "symmetry": "A", "relative_intensity": 0, "raman_active": true, "kinetic_energy": "Se 33%, Zn 28%, In 20%"}, {"frequency_cm-1": 69, "symmetry": "A", "relative_intensity": 0, "raman_active": true, "kinetic_energy": "Se 32%, In 26%, Zn 22%"}, {"frequency_cm-1": 89, "symmetry": "A", "relative_intensity": 2, "raman_active": true, "kinetic_energy": "Te 51%, In 18%, Se 18%"}, {"frequency_cm-1": 91, "symmetry": "A", "relative_intensity": 2, "raman_active": true, "kinetic_energy": "Se 34%, Zn 31%"}, {"frequency_cm-1": 101, "symmetry": "A", "relative_intensity": 6, "raman_active": true, "kinetic_energy": "Se 70%"}, {"frequency_cm-1": 105, "symmetry": "A", "relative_intensity": 14, "raman_active": true, "kinetic_energy": "Se 62%, In 23%"}, {"frequency_cm-1": 130, "symmetry": "A", "relative_intensity": 0, "raman_active": true, "kinetic_energy": "Se 80%, Te 19%"}, {"frequency_cm-1": 165, "symmetry": "A", "relative_intensity": 7, "raman_active": true, "kinetic_energy": "Te 41%, Se 37%, Zn 20%"}, {"frequency_cm-1": 177, "symmetry": "A", "relative_intensity": 11, "raman_active": true, "kinetic_energy": "Te 38%, Se 25%, In 20%"}, {"frequency_cm-1": 181, "symmetry": "A", "relative_intensity": 52, "raman_active": true, "kinetic_energy": "Zn 45%, Se 44%", "motion": "stretches Zn–Se"}, {"frequency_cm-1": 186, "symmetry": "A", "relative_intensity": 28, "raman_active": true, "kinetic_energy": "Se 52%, Zn 39%", "motion": "stretches Zn–Se"}, {"frequency_cm-1": 195, "symmetry": "A", "relative_intensity": 25, "raman_active": true, "kinetic_energy": "Se 72%, In 20%"}, {"frequency_cm-1": 203, "symmetry": "A", "relative_intensity": 9, "raman_active": true, "kinetic_energy": "Se 49%, Zn 43%", "motion": "stretches Zn–Se"}, {"frequency_cm-1": 207, "symmetry": "A", "relative_intensity": 22, "raman_active": true, "kinetic_energy": "Se 62%, In 36%"}, {"frequency_cm-1": 209, "symmetry": "A", "relative_intensity": 36, "raman_active": true, "kinetic_energy": "Se 66%, In 32%"}, {"frequency_cm-1": 321, "symmetry": "A", "relative_intensity": 93, "raman_active": true, "kinetic_energy": "Al 86%"}, {"frequency_cm-1": 336, "symmetry": "A", "relative_intensity": 100, "raman_active": true, "kinetic_energy": "Al 83%, Se 16%", "motion": "stretches Al–Se"}, {"frequency_cm-1": 357, "symmetry": "A", "relative_intensity": 84, "raman_active": true, "kinetic_energy": "Al 83%", "motion": "stretches Al–Se"}]}, "ground_state": {"method": "r²SCAN+rVV10", "program": "dft", "energy_above_hull_meV_per_atom": 33, "magnetic_order": "none"}, "notes_on_the_results": {"notes": ["The second strongest line, at 321 cm⁻¹, is 93% as strong as the strongest, so a small error could make them change places.", "The Born charges, as means over directions and each element's atoms, are 2.06 for Zn, 2.79 for In, 2.46 for Al, −1.42 for Te and −1.96 for Se. A line's dipole needn't follow from the mean Born charges, since their principal values run from −1.98 to −0.62 for Te and from −2.58 to −1.15 for Se."]}, "run_times": {"this_property": ["r²SCAN+rVV10 finite-difference Γ-point phonons with their ground state (7 atoms, 96 k-points): 3.0 min on 16 vCPUs (Intel Xeon).", "r²SCAN DFPT permittivity and Born charges with their ground state (7 atoms, 96 k-points, 294-point k-mesh for the density and further k-points of its own for the field's response): 2.1 min on 16 vCPUs (AMD EPYC).", "Together these used 81 vCPU-minutes."]}}